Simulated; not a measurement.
{"formula": "RhAu3Zn6", "space_group": "P2_1/m", "property": "plasma frequency and Fermi velocity", "method": {"name": "r²SCAN", "program": "The DFT code and BoltzTraP2 26.3.1", "known_error": "In our tests on 28 metals, its plasma frequencies missed the measured ones by 13% in the median and were mostly too high, most of all in the magnets Fe and FeSn, at 1.7 and 2.6 times the measured."}, "notes": ["The sums over the Fermi surface are at 300 K, without spin–orbit coupling. The plasma frequency is Drude's, unscreened. All electrons are taken to have one mean free path λ, which isn't calculated. Correlations that make electrons heavier are left out."], "caution": "Some of these results are doubtful; see the notes after them.", "structure": {"cell": {"a": 8.058, "b": 4.105, "c": 9.144, "beta": 98.03}, "sites": [["Rh", "2e", 0.0509, 0.25, 0.3796], ["Au", "2e", 0.2478, 0.25, 0.0222], ["Au", "2e", 0.4545, 0.25, 0.5996], ["Au", "2e", 0.6625, 0.25, 0.2084], ["Zn", "2e", 0.1396, 0.25, 0.6731], ["Zn", "2e", 0.3485, 0.25, 0.3084], ["Zn", "2e", 0.5405, 0.25, 0.902], ["Zn", "2e", 0.7763, 0.25, 0.5049], ["Zn", "2e", 0.8622, 0.25, 0.7928], ["Zn", "2e", 0.9443, 0.25, 0.0974]], "relaxed_in": "r²SCAN", "starting_structure": "a calculated one from the Alexandria database"}, "values": {"plasma_frequency_eV": 5.55, "rms_fermi_velocity_1e5_m_per_s": 8.2, "resistivity_times_mean_free_path_1e-16_ohm_m2": 14.1, "lowest_plasma_frequency_eV": 4.53, "highest_plasma_frequency_eV": 6.15, "resistivity_times_mean_free_path_along_best_axis_1e-16_ohm_m2": 12.2, "resistivity_times_mean_free_path_along_worst_axis_1e-16_ohm_m2": 19.0}, "ground_state": {"method": "r²SCAN", "program": "dft", "energy_above_hull_meV_per_atom": 44, "magnetic_order": "none"}, "notes_on_the_results": {"notes": ["The plasma frequency is 6.15 eV along b, 5.85 at 12° from the normal to the bc plane and 4.53 at 12° from c, with a root mean square of 5.55. On their own k-mesh, these sums have 0.26 states per eV and atom at the Fermi level.", "The resistivity times λ is 12.2 × 10⁻¹⁶ Ω m² along b, 12.8 at 10° from the normal to the bc plane and 19.0 at 10° from c, with a harmonic mean of 14.1.", "A check of the slopes at some points suggests that the interpolation makes the plasma frequency about 3% too low.", "The remaining notes are on the crystal's structure and ground state.", "Started from a learned potential's guess instead, DFT relaxes the crystal into another form, with space group P2_1/m and 14.85 Å³ per atom, which is 13 meV per atom lower, and which the energy above the hull doesn't count."]}, "run_times": {"this_property": ["r²SCAN single point with band energies, 25 runs (20 atoms, 150 k-points): from 17 s (bands at 72 k-points) to 3.2 min (bands at 966 k-points) on 16 vCPUs (Intel Xeon), summing to 48 min.", "BoltzTraP2, band interpolation and Boltzmann transport, 4 runs (20 atoms, 8 bands): from 7 s (72 irreducible k-points) to 18 s (1,404 irreducible k-points) on 4 vCPUs (AMD EPYC), summing to 42 s.", "BoltzTraP2, band interpolation and Boltzmann transport, 2 runs (20 atoms, 8 bands): 47 s (3,876 irreducible k-points) and 8.1 min (10,626 irreducible k-points) on 32 vCPUs (AMD EPYC).", "Together these used 18 vCPU-hours."]}}